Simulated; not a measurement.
{"series": "Wet etching by water, with 6 further water molecules: M(OH)₂(H₂O)–PH₂", "what_changes": "the element M", "about": "These values are gathered from the members' own records, and the series may have further members that aren't given here. A pair of members is compared in the methods that have both. The methods disagree on it if two put it in opposite orders, each by more than any stated margin, and it's otherwise too close to tell if one is within that margin. Signs are counted likewise. A percentage is null where the mean size is within the margin. Agreement between methods doesn't show that they're right.", "quantities": [{"quantity": "the free-energy barrier at 25 °C, in kJ/mol, as the largest rise from the separate reactants, their complex or an intermediate", "methods_and_checks": ["Each cluster is a free molecule, whose name gives the bond that breaks after a dash, or as atoms 1 and 2 of its SMILES, and one step's rate isn't a film's etch rate. The functionals' values are def2-TZVPD single points by PySCF 2.15.1, in SMD water unless another continuum is named, on B3LYP-D4's structures, which a learned potential proposed, and with B3LYP-D4's vibrations. Any CCSD(T) is Psi4 1.11's DLPNO, with MP2's correction to the basis limit and ωB97M-V's solvation. The separate reactants are the cluster alone, and the etchant with its waters, each at 1 mol/L but for water, which is pure. Every method's barrier is along the path whose top is the lowest found by ωB97M-V, though it may start from a minimum beside that path, and every method's highest free energy is on that same path, which needn't be the lowest by the other methods. These calculations missed their check against measurements. ωB97M-V's barriers are 13 kJ/mol (17%) off on average for molecules in water, and order 49 of 53 clearly different pairs rightly, but its differences are about as far off as the measured ones are large. Against films' etch rates it's 27 kJ/mol (30%) off for Si, Ge and their compounds, and 44 (54%) too low for metals' oxides. It orders only 24 of 35 clear pairs of films rightly, and wrongly makes nitride faster than silica in dilute HF, and Ge slower than Si in H₂O₂.", "A metal starts with at most four neighbours here, fewer than it has in many solids, and so may react far more easily than its film. Its levels include its uptake of water, which is taken to be fast, so they aren't like for like with a nonmetal's. It can take up only the case's own few waters, which it shares with any second metal, so it may still have too few."], "members": [{"member": "Ga(OH)₂(H₂O)–PH₂", "note": "Hydrolysis.", "ωB97M-V": 67.7, "PBE0-D3(BJ)": 55.0, "r²SCAN-D4": 51.4, "LC-ωPBE-D3(BJ)": 51.2, "ωB97M-V in C-PCM": 69.8}, {"member": "In(OH)₂(H₂O)–PH₂", "note": "Hydrolysis.", "ωB97M-V": 96.3, "PBE0-D3(BJ)": 79.3, "r²SCAN-D4": 84.1, "LC-ωPBE-D3(BJ)": 73.0, "ωB97M-V in C-PCM": 110.5}], "agreement": {"margin": 4.0, "all methods": {"on_each_member's_sign": {"agree": 2, "disagree": 0}, "on_each_pair's_order": {"agree": 1, "disagree": 0}}, "PBE0-D3(BJ) against ωB97M-V": {"on_each_member's_sign": {"agree": 2, "disagree": 0}, "on_each_pair's_order": {"agree": 1, "disagree": 0}, "mean_difference": -14.9, "mean_absolute_difference_as_percent_of_the_mean_size": 18.1, "mean_absolute_difference_in_changes_between_members_as_percent_of_their_mean_size": 15.0}, "r²SCAN-D4 against ωB97M-V": {"on_each_member's_sign": {"agree": 2, "disagree": 0}, "on_each_pair's_order": {"agree": 1, "disagree": 0}, "mean_difference": -14.3, "mean_absolute_difference_as_percent_of_the_mean_size": 17.4, "mean_absolute_difference_in_changes_between_members_as_percent_of_their_mean_size": 14.3}, "LC-ωPBE-D3(BJ) against ωB97M-V": {"on_each_member's_sign": {"agree": 2, "disagree": 0}, "on_each_pair's_order": {"agree": 1, "disagree": 0}, "mean_difference": -19.9, "mean_absolute_difference_as_percent_of_the_mean_size": 24.3, "mean_absolute_difference_in_changes_between_members_as_percent_of_their_mean_size": 23.8}, "ωB97M-V in C-PCM against ωB97M-V": {"on_each_member's_sign": {"agree": 2, "disagree": 0}, "on_each_pair's_order": {"agree": 1, "disagree": 0}, "mean_difference": 8.15, "mean_absolute_difference_as_percent_of_the_mean_size": 9.9, "mean_absolute_difference_in_changes_between_members_as_percent_of_their_mean_size": 42.3}}}, {"quantity": "the path's highest free energy above the separate reactants at 25 °C, in kJ/mol", "methods_and_checks": ["Each cluster is a free molecule, whose name gives the bond that breaks after a dash, or as atoms 1 and 2 of its SMILES, and one step's rate isn't a film's etch rate. The functionals' values are def2-TZVPD single points by PySCF 2.15.1, in SMD water unless another continuum is named, on B3LYP-D4's structures, which a learned potential proposed, and with B3LYP-D4's vibrations. Any CCSD(T) is Psi4 1.11's DLPNO, with MP2's correction to the basis limit and ωB97M-V's solvation. The separate reactants are the cluster alone, and the etchant with its waters, each at 1 mol/L but for water, which is pure. Every method's barrier is along the path whose top is the lowest found by ωB97M-V, though it may start from a minimum beside that path, and every method's highest free energy is on that same path, which needn't be the lowest by the other methods. These calculations missed their check against measurements. ωB97M-V's barriers are 13 kJ/mol (17%) off on average for molecules in water, and order 49 of 53 clearly different pairs rightly, but its differences are about as far off as the measured ones are large. Against films' etch rates it's 27 kJ/mol (30%) off for Si, Ge and their compounds, and 44 (54%) too low for metals' oxides. It orders only 24 of 35 clear pairs of films rightly, and wrongly makes nitride faster than silica in dilute HF, and Ge slower than Si in H₂O₂.", "A metal starts with at most four neighbours here, fewer than it has in many solids, and so may react far more easily than its film. Its levels include its uptake of water, which is taken to be fast, so they aren't like for like with a nonmetal's. It can take up only the case's own few waters, which it shares with any second metal, so it may still have too few."], "members": [{"member": "Ga(OH)₂(H₂O)–PH₂", "ωB97M-V": 58.5, "PBE0-D3(BJ)": 33.7, "r²SCAN-D4": 28.2, "LC-ωPBE-D3(BJ)": 41.3, "ωB97M-V in C-PCM": 47.6}, {"member": "In(OH)₂(H₂O)–PH₂", "ωB97M-V": 77.3, "PBE0-D3(BJ)": 55.2, "r²SCAN-D4": 51.8, "LC-ωPBE-D3(BJ)": 55.3, "ωB97M-V in C-PCM": 74.6}], "agreement": {"margin": 4.0, "all methods": {"on_each_member's_sign": {"agree": 2, "disagree": 0}, "on_each_pair's_order": {"agree": 1, "disagree": 0}}, "PBE0-D3(BJ) against ωB97M-V": {"on_each_member's_sign": {"agree": 2, "disagree": 0}, "on_each_pair's_order": {"agree": 1, "disagree": 0}, "mean_difference": -23.4, "mean_absolute_difference_as_percent_of_the_mean_size": 34.5, "mean_absolute_difference_in_changes_between_members_as_percent_of_their_mean_size": 14.4}, "r²SCAN-D4 against ωB97M-V": {"on_each_member's_sign": {"agree": 2, "disagree": 0}, "on_each_pair's_order": {"agree": 1, "disagree": 0}, "mean_difference": -27.9, "mean_absolute_difference_as_percent_of_the_mean_size": 41.1, "mean_absolute_difference_in_changes_between_members_as_percent_of_their_mean_size": 25.5}, "LC-ωPBE-D3(BJ) against ωB97M-V": {"on_each_member's_sign": {"agree": 2, "disagree": 0}, "on_each_pair's_order": {"agree": 1, "disagree": 0}, "mean_difference": -19.6, "mean_absolute_difference_as_percent_of_the_mean_size": 28.9, "mean_absolute_difference_in_changes_between_members_as_percent_of_their_mean_size": 25.5}, "ωB97M-V in C-PCM against ωB97M-V": {"on_each_member's_sign": {"agree": 2, "disagree": 0}, "on_each_pair's_order": {"agree": 1, "disagree": 0}, "mean_difference": -6.8, "mean_absolute_difference_as_percent_of_the_mean_size": 10.0, "mean_absolute_difference_in_changes_between_members_as_percent_of_their_mean_size": 43.6}}}, {"quantity": "the free energy of the whole reaction with the neutral reagent, between separate molecules with no explicit water at 25 °C, in kJ/mol", "methods_and_checks": ["Each cluster is a free molecule, whose name gives the bond that breaks after a dash, or as atoms 1 and 2 of its SMILES, and one step's rate isn't a film's etch rate. The functionals' values are def2-TZVPD single points by PySCF 2.15.1, in SMD water unless another continuum is named, on B3LYP-D4's structures, which a learned potential proposed, and with B3LYP-D4's vibrations. Any CCSD(T) is Psi4 1.11's DLPNO, with MP2's correction to the basis limit and ωB97M-V's solvation. The separate reactants are the cluster alone, and the etchant with its waters, each at 1 mol/L but for water, which is pure.", "Against eight measured equilibria, ωB97M-V's net reactions are 28 kJ/mol (109%) too favourable for the four in which HF replaces a borate's OH, and 6 (47%) off on average for the rest."], "members": [{"member": "Ga(OH)₂(H₂O)–PH₂", "ωB97M-V": -19.5, "PBE0-D3(BJ)": -9.1, "r²SCAN-D4": -17.5, "LC-ωPBE-D3(BJ)": -17.4, "CCSD(T)": -17.9, "ωB97M-V in C-PCM": -21.0}, {"member": "In(OH)₂(H₂O)–PH₂", "ωB97M-V": 22.1, "PBE0-D3(BJ)": 33.1, "r²SCAN-D4": 24.9, "LC-ωPBE-D3(BJ)": 20.2, "CCSD(T)": 21.9, "ωB97M-V in C-PCM": 24.3}], "agreement": {"margin": 4.0, "all methods": {"on_each_member's_sign": {"agree": 2, "disagree": 0}, "on_each_pair's_order": {"agree": 1, "disagree": 0}}, "PBE0-D3(BJ) against ωB97M-V": {"on_each_member's_sign": {"agree": 2, "disagree": 0}, "on_each_pair's_order": {"agree": 1, "disagree": 0}, "mean_difference": 10.7, "mean_absolute_difference_as_percent_of_the_mean_size": 51.4, "mean_absolute_difference_in_changes_between_members_as_percent_of_their_mean_size": 1.4}, "r²SCAN-D4 against ωB97M-V": {"on_each_member's_sign": {"agree": 2, "disagree": 0}, "on_each_pair's_order": {"agree": 1, "disagree": 0}, "mean_difference": 2.4, "mean_absolute_difference_as_percent_of_the_mean_size": 11.5, "mean_absolute_difference_in_changes_between_members_as_percent_of_their_mean_size": 1.9}, "LC-ωPBE-D3(BJ) against ωB97M-V": {"on_each_member's_sign": {"agree": 2, "disagree": 0}, "on_each_pair's_order": {"agree": 1, "disagree": 0}, "mean_difference": 0.1, "mean_absolute_difference_as_percent_of_the_mean_size": 9.6, "mean_absolute_difference_in_changes_between_members_as_percent_of_their_mean_size": 9.6}, "CCSD(T) against ωB97M-V": {"on_each_member's_sign": {"agree": 2, "disagree": 0}, "on_each_pair's_order": {"agree": 1, "disagree": 0}, "mean_difference": 0.7, "mean_absolute_difference_as_percent_of_the_mean_size": 4.3, "mean_absolute_difference_in_changes_between_members_as_percent_of_their_mean_size": 4.3}, "ωB97M-V in C-PCM against ωB97M-V": {"on_each_member's_sign": {"agree": 2, "disagree": 0}, "on_each_pair's_order": {"agree": 1, "disagree": 0}, "mean_difference": 0.35, "mean_absolute_difference_as_percent_of_the_mean_size": 8.9, "mean_absolute_difference_in_changes_between_members_as_percent_of_their_mean_size": 8.9}}}]}